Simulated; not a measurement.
{"formula": "ZnMo2O7", "space_group": "P2_1", "property": "phonon spectrum", "method": {"name": "harmonic phonons by finite displacements in r²SCAN", "program": "The DFT code for the forces and phonopy 4.13 for the interpolation, with our own scripts for the force constants and sums", "known_error": "In our tests of r²SCAN on insulators without moments, the highest optical frequency at Γ, without any longitudinal shift, was typically 1.3% from the measured one (91 crystals) and the entropy at 298 K 1.2% (62), with nine in ten within about 6 and 4%, but one soft polar mode was 30% too low."}, "notes": ["The force constants are from frozen waves at 8 distinct wavevectors, on a superlattice that is at least 10 Å across.", "The LO–TO splitting is from Born charges and ε∞ found by perturbation theory with r²SCAN.", "The optical frequencies at Γ are without the shift of the longitudinal modes.", "The sums over the modes are given whether or not the crystal survives to each temperature, and leave out anharmonicity and thermal expansion.", "An instability between the calculated wavevectors could be missed, as could a weak one to a uniform strain.", "The Debye temperature is that of a Debye spectrum with the same mean frequency, and can lie far from the usual one, which rests on the sound waves.", "Wavevectors q are in the reciprocal axes of the conventional cell.", "The remaining notes are on the crystal's structure and ground state.", "In a wide-gap oxide of Ti, V, Nb, Ta, Mo or W, the gap in r²SCAN is typically 0 to 15% below the measured edge of absorption, by our tests."], "caution": "Some of these results are doubtful; see the notes after them.", "values": {"has_imaginary_modes": null, "highest_frequency_cm-1": 996, "optical_frequencies_at_gamma_cm-1": [21, 50, 62, 76, 91, 92, 103, 106, 113, 127, 143, 146, 159, 164, 171, 174, 183, 207, 207, 217, 223, 225, 248, 253, 259, 280, 286, 288, 311, 321, 324, 330, 334, 343, 344, 368, 370, 381, 391, 400, 409, 427, 428, 781, 796, 813, 819, 852, 864, 865, 889, 904, 948, 976, 977, 987, 988], "highest_longitudinal_frequency_at_gamma_cm-1": 996, "frequencies_at_zone_boundary_cm-1": {"q = (1/2, 0, 0)": [14, 36, 48, 56, 71, 81, 84, 96, 97, 107, 109, 125, 137, 137, 152, 154, 166, 176, 183, 188, 192, 201, 210, 210, 238, 240, 263, 264, 279, 284, 294, 308, 312, 320, 340, 340, 351, 353, 359, 376, 383, 386, 402, 404, 421, 422, 760, 766, 852, 852, 871, 887, 888, 893, 959, 959, 965, 973, 982, 991], "q = (1/2, 0, 1/2)": [17, 31, 50, 53, 73, 73, 82, 87, 92, 100, 114, 121, 134, 136, 146, 159, 169, 171, 186, 187, 206, 210, 218, 226, 238, 240, 247, 255, 282, 289, 292, 297, 317, 321, 325, 338, 354, 357, 370, 373, 384, 392, 396, 398, 415, 415, 779, 811, 848, 852, 873, 879, 896, 897, 954, 955, 968, 971, 982, 989], "q = (0, 1/2, 0)": [22, 22, 37, 37, 49, 49, 91, 91, 101, 101, 110, 110, 128, 128, 152, 152, 165, 165, 182, 182, 207, 207, 224, 224, 240, 240, 253, 253, 286, 286, 299, 299, 325, 325, 334, 334, 344, 344, 372, 372, 386, 386, 407, 407, 427, 427, 797, 797, 817, 817, 864, 864, 894, 894, 948, 948, 978, 978, 992, 992], "q = (1/2, 1/2, 1/2)": [25, 25, 42, 42, 63, 63, 89, 89, 100, 100, 124, 124, 136, 136, 149, 149, 164, 164, 186, 186, 210, 210, 231, 231, 234, 234, 254, 254, 287, 287, 296, 296, 313, 313, 333, 333, 355, 355, 372, 372, 389, 389, 394, 394, 417, 417, 795, 795, 846, 846, 884, 884, 892, 892, 955, 955, 968, 968, 988, 988], "q = (0, 1/2, 1/2)": [31, 31, 48, 48, 73, 73, 85, 85, 99, 99, 110, 110, 132, 132, 145, 145, 159, 159, 178, 178, 195, 195, 218, 218, 248, 248, 269, 269, 287, 287, 298, 298, 310, 310, 339, 339, 358, 358, 376, 376, 385, 385, 405, 405, 422, 422, 804, 804, 828, 828, 866, 866, 895, 895, 944, 944, 978, 978, 991, 991], "q = (1/2, 1/2, 0)": [33, 33, 48, 48, 76, 76, 93, 93, 100, 100, 120, 120, 137, 137, 150, 150, 168, 168, 186, 186, 193, 193, 213, 213, 237, 237, 260, 260, 292, 292, 299, 299, 317, 317, 342, 342, 352, 352, 364, 364, 382, 382, 407, 407, 422, 422, 763, 763, 847, 847, 885, 885, 888, 888, 958, 958, 972, 972, 987, 987], "q = (0, 0, 1/2)": [36, 40, 42, 57, 72, 78, 83, 89, 89, 104, 109, 112, 121, 138, 140, 150, 152, 162, 176, 178, 196, 207, 208, 214, 241, 246, 269, 274, 288, 293, 294, 298, 307, 315, 334, 337, 359, 361, 373, 375, 379, 394, 405, 405, 415, 431, 790, 810, 822, 854, 866, 866, 894, 897, 945, 955, 976, 977, 987, 990]}, "dispersion_cm-1": {"(ζ, 0, 0)": {"ζ = 0": [0, 0, 0, 21, 50, 62, 76, 91, 92, 103, 106, 114, 127, 143, 146, 159, 171, 174, 178, 183, 207, 217, 218, 223, 236, 253, 254, 259, 280, 287, 288, 311, 322, 324, 330, 335, 344, 344, 370, 372, 381, 391, 402, 409, 427, 429, 781, 796, 813, 820, 852, 865, 889, 904, 947, 960, 977, 978, 988, 988], "ζ = 1/4*": [20, 22, 30, 49, 58, 60, 79, 94, 94, 101, 114, 124, 129, 140, 152, 158, 169, 172, 180, 183, 200, 201, 217, 221, 233, 251, 256, 262, 282, 287, 291, 312, 318, 320, 334, 341, 346, 349, 359, 376, 384, 386, 400, 407, 425, 425, 767, 777, 834, 847, 859, 876, 885, 901, 951, 960, 972, 975, 985, 990], "ζ = 1/2": [14, 36, 48, 56, 71, 81, 84, 96, 97, 107, 109, 125, 137, 137, 152, 154, 166, 176, 183, 188, 192, 201, 210, 210, 238, 240, 263, 264, 279, 284, 294, 308, 312, 320, 340, 340, 351, 353, 359, 376, 383, 386, 402, 404, 421, 422, 760, 766, 852, 852, 871, 887, 888, 893, 959, 959, 965, 973, 982, 991]}, "(0, ζ, 0)": {"ζ = 0": [0, 0, 0, 21, 54, 62, 86, 91, 94, 103, 110, 113, 127, 144, 146, 159, 164, 171, 174, 183, 207, 208, 223, 225, 228, 248, 253, 259, 282, 286, 288, 311, 321, 325, 330, 335, 343, 347, 368, 373, 385, 391, 400, 412, 427, 428, 795, 798, 814, 819, 864, 864, 887, 904, 946, 948, 975, 980, 987, 996], "ζ = 1/4*": [15, 19, 21, 29, 50, 59, 88, 92, 96, 102, 109, 117, 121, 139, 148, 157, 164, 170, 175, 184, 207, 208, 223, 225, 232, 247, 253, 255, 284, 287, 291, 307, 322, 325, 333, 334, 342, 346, 370, 373, 385, 389, 403, 410, 427, 428, 796, 798, 815, 818, 864, 864, 889, 901, 947, 948, 976, 979, 988, 995], "ζ = 1/2": [22, 22, 37, 37, 49, 49, 91, 91, 101, 101, 110, 110, 128, 128, 152, 152, 165, 165, 182, 182, 207, 207, 224, 224, 240, 240, 253, 253, 286, 286, 299, 299, 325, 325, 334, 334, 344, 344, 372, 372, 386, 386, 407, 407, 427, 427, 797, 797, 817, 817, 864, 864, 894, 894, 948, 948, 978, 978, 992, 992]}, "(0, 0, ζ)": {"ζ = 0": [0, 0, 0, 21, 50, 62, 76, 91, 91, 103, 106, 116, 128, 143, 148, 159, 165, 171, 174, 183, 207, 207, 217, 223, 230, 253, 253, 260, 280, 286, 288, 313, 322, 324, 332, 335, 344, 350, 370, 376, 381, 394, 401, 409, 427, 432, 781, 813, 818, 852, 864, 865, 889, 904, 944, 956, 977, 977, 988, 988], "ζ = 1/4*": [23, 24, 44, 51, 56, 66, 80, 87, 93, 101, 112, 117, 121, 133, 144, 153, 160, 167, 180, 185, 193, 202, 213, 229, 241, 249, 257, 262, 283, 290, 291, 306, 314, 323, 333, 336, 351, 357, 372, 375, 379, 394, 402, 409, 421, 433, 786, 812, 820, 853, 865, 866, 890, 901, 944, 955, 977, 977, 988, 989], "ζ = 1/2": [36, 40, 42, 57, 72, 78, 83, 89, 89, 104, 109, 112, 121, 138, 140, 150, 152, 162, 176, 178, 196, 207, 208, 214, 241, 246, 269, 274, 288, 293, 294, 298, 307, 315, 334, 337, 359, 361, 373, 375, 379, 394, 405, 405, 415, 431, 790, 810, 822, 854, 866, 866, 894, 897, 945, 955, 976, 977, 987, 990]}}, "density_of_states": {"bin_width_cm-1": 50, "percent_of_modes": [5, 10, 10, 10, 9, 8, 9, 10, 6, 0, 0, 0, 0, 0, 0, 2, 4, 7, 1, 9]}, "mean_frequency_cm-1": 382, "mean_frequency_by_element_cm-1": {"Zn": 176, "Mo": 292, "O": 438}, "debye_temperature_of_the_mean_frequency_K": 734, "widest_gap_cm-1": 327, "branch_groups": [{"branches": 46, "range_cm-1": [0, 433], "kinetic_energy_percent": {"O": 65, "Mo": 22, "Zn": 13}}, {"branches": 8, "range_cm-1": [760, 904], "kinetic_energy_percent": {"O": 82, "Mo": 18}}, {"branches": 6, "range_cm-1": [942, 996], "kinetic_energy_percent": {"O": 92}}], "zero_point_energy_meV_per_atom": 71.1, "vibrational_free_energy_meV_per_atom": {"50 K": 71, "100 K": 68, "200 K": 55, "298 K": 35, "600 K": -62, "1000 K": -244}, "vibrational_entropy_J_per_K_mol_atoms": {"50 K": 3.0, "100 K": 7.7, "200 K": 16.4, "298 K": 23.1, "600 K": 37.6, "1000 K": 49.5}, "isochoric_heat_capacity_J_per_K_mol_atoms": {"50 K": 4.5, "100 K": 9.4, "200 K": 15.4, "298 K": 18.5, "600 K": 22.5, "1000 K": 24.0}, "isochoric_specific_heat_at_298_K_J_per_g_K": 0.5, "mean_on_site_force_constant_N_per_m": {"Zn": 153, "Mo": 936, "O": 273}, "rms_displacement_along_one_axis_at_298_K_Å": null, "rms_displacement_along_one_axis_at_0_K_Å": null, "rms_displacement_by_axis_at_298_K_Å": null}, "structure": {"cell": {"a": 5.303, "b": 8.843, "c": 7.757, "beta": 84.76}, "sites": [["Zn", "2a", 0.148, 0, 0.3988], ["Mo", "2a", 0.3249, 0.4749, 0.8893], ["Mo", "2a", 0.3853, 0.6155, 0.3385], ["O", "2a", 0.0248, 0.5058, 0.8195], ["O", "2a", 0.1965, 0.4894, 0.4658], ["O", "2a", 0.2543, 0.7882, 0.409], ["O", "2a", 0.3099, 0.0889, 0.5983], ["O", "2a", 0.4023, 0.2853, 0.8654], ["O", "2a", 0.3266, 0.5333, 0.1191], ["O", "2a", 0.4558, 0.0772, 0.244]], "relaxed_in": "r²SCAN", "starting_structure": "a calculated one from the Alexandria database"}, "ground_state": {"method": "r²SCAN", "program": "dft", "energy_above_hull_meV_per_atom": 52, "magnetic_order": "none"}, "notes_on_the_results": {"notes": ["No mode is imaginary at the wavevectors that were calculated. Between them the interpolation dips to 11i cm⁻¹ in a few modes, which is probably its own error. Calculated directly at q = (1/8, 0, 0), where it gave 10i, the lowest mode is 13 cm⁻¹.", "The zone's boundary is listed only where a wave doubles the cell. The softest mode there has 51% of its kinetic energy on Mo and 48% on O, and moves the atoms mostly along b. O moves furthest.", "The displacements are unsettled and may be far off, and the sums at 50 to 200 K are less sure than the rest, since they rest on the longest waves, which the interpolation makes too soft.", "A mode at Γ or on the zone's boundary is too soft, beside the calculation's noise, to be sure of its frequency or that it's real.", "The dispersion's lines are in the reciprocal axes of the conventional cell, and run from Γ up to the wave that doubles the primitive cell. A point with * is interpolated, which is least sure for the lowest branches, and can make a real mode imaginary. At ζ = 0 the longitudinal modes have their shift for that direction. Here the interpolation may well make the lowest modes too soft.", "The remaining notes are on the crystal's structure and ground state.", "The crystal's relaxation moved far from the starting structure."]}, "run_times": {"this_property": ["r²SCAN single point, 62 runs (20 atoms): from 23 s (32 k-points) to 53 s (72 k-points) on 4 vCPUs (AMD EPYC), summing to 33 min.", "r²SCAN single point, 240 runs: from 16 s (40 atoms, 16 k-points) to 3.6 min (160 atoms, 9 k-points) on 16 vCPUs (AMD EPYC), summing to 2.9 h.", "r²SCAN DFPT permittivity and Born charges with their ground state (20 atoms, 36 k-points, further k-points of its own for the field's response): 19 s on 16 vCPUs (AMD EPYC).", "phonopy, phonon spectrum and thermal properties from given force constants (20 atoms): 15 s on 4 vCPUs (Intel Xeon).", "phonopy, phonon density of states from given force constants (20 atoms): 4 s on 4 vCPUs (Intel Xeon).", "phonopy, phonon dispersion from given force constants (20 atoms): 2 s on 4 vCPUs (Intel Xeon).", "Together these used 48 vCPU-hours."]}}